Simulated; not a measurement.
{"formula": "Mg4SnSe6", "space_group": "Cc", "property": "point defect", "of": {"defect": "Sn on Mg's site", "site": ["Mg", "4a", 0.1253, 0.1031, 0.7897]}, "method": {"name": "r²SCAN+rVV10 supercell at one k-point, searched from several starting structures in PBEsol, corrected for its size, and set against HSE06's band edges", "program": "VASP 6.6.1, with our DFT code for the band edges and the permittivity, and pydefect 0.10.1 for the correction"}, "notes": ["Charges from +2 to 0 were calculated, in a supercell of 66 atoms whose images lie 12.8 Å apart. There, at one mean-value k-point, away from Γ, VASP relaxed 13 defect structures with PBEsol, and then, with r²SCAN+rVV10, the best at each charge that the defect held. A relaxation stops, often at its first step in the second functional, once it is predicted to gain under 4 meV more in the first or 8 meV in the second, and that gain is counted. One that runs out of steps may have up to 50 meV left. The size correction (after Kumagai and Oba) uses a static permittivity of 9.3 to 11.1 by axis. Of three sites it is on the one that is lowest at a charge of +2, by 0.01 and 0.08 eV in PBEsol. Its other charges were started only there, and on another site its levels may differ. Of the four sites that Mg has, only three were calculated.", "The remaining notes are on the crystal's structure and ground state.", "The gap in r²SCAN+rVV10 is typically 20 to 30% too narrow, by our tests."], "caution": "Some of these results are doubtful; see the notes after them.", "values": {"host_band_gap_eV": 2.68, "stable_charges": [2, 1, 0], "further_charges_may_be_stable": true, "transition_levels": [{"charges": "+2/+1", "above_valence_band_eV": 0.77, "below_conduction_band_eV": 1.92}, {"charges": "+1/0", "above_valence_band_eV": 1.05, "below_conduction_band_eV": 1.63}], "formation_energy_with_fermi_level_at_valence_band_top_eV": {"+2": -1.49, "+1": -0.72, "0": 0.33}, "formation_energy_with_fermi_level_in_mid_gap_eV": 0.33, "growth_for_these_energies": {"favours_the_defect": "most", "chemical_potentials_from_elements_at_0_K_eV": {"Sn": -0.58, "Mg": -2.57}, "in_equilibrium_with": ["the phases into which the crystal would decompose, in its place", "solid MgSe from the Materials Project", "solid SnSe from the Materials Project"]}, "opposite_growth": {"chemical_potentials_from_elements_at_0_K_eV": {"Sn": -1.2, "Mg": -2.88}, "in_equilibrium_with": ["the phases into which the crystal would decompose, in its place", "solid SnSe₂ from the Materials Project", "solid MgSe₂ from the Materials Project"], "adds_to_formation_energy_eV": 0.31}, "unpaired_electrons": {"+2": 0, "+1": 1, "0": 0}, "capture_of_a_carrier": {"charge_before": 1, "captures": "electron", "zero_phonon_line_eV": 1.63, "relaxation_energy_eV": 0.51, "mean_phonon_energy_meV": 22, "huang_rhys_factor": 22.7, "classical_barrier_to_nonradiative_capture_eV": 0.62, "emission_peak_if_radiative_eV": 1.12, "emission_width_at_300_K_eV": 0.39}}, "structure": {"cell": {"a": 12.886, "b": 7.339, "c": 13.01, "beta": 108.16}, "sites": [["Mg", "4a", 0, 0.1007, 0], ["Mg", "4a", 0.1253, 0.1031, 0.7897], ["Mg", "4a", 0.152, 0.3814, 0.4848], ["Mg", "4a", 0.3499, 0.1494, 0.1223], ["Sn", "4a", 0.4153, 0.2772, 0.7435], ["Se", "4a", 0.0331, 0.2228, 0.5891], ["Se", "4a", 0.1172, 0.2661, 0.2883], ["Se", "4a", 0.1707, 0.266, 0.9825], ["Se", "4a", 0.3288, 0.0164, 0.8035], ["Se", "4a", 0.345, 0.2156, 0.5418], ["Se", "4a", 0.3928, 0.4018, 0.2919]], "relaxed_in": "r²SCAN+rVV10", "starting_structure": "a calculated one from the Alexandria database"}, "ground_state": {"method": "r²SCAN+rVV10", "program": "our DFT code", "energy_above_hull_meV_per_atom": 100, "magnetic_order": "none"}, "notes_on_the_results": {"notes": ["Aligned by the mean electrostatic potential, HSE06's valence-band top lies 0.32 eV below r²SCAN+rVV10's, and its conduction-band bottom 0.15 eV above r²SCAN+rVV10's, whose gap is 2.22 eV with the supercell's settings. These values leave out spin–orbit coupling, which narrows the ground state's gap by 0.07 eV. Unless it is said below, a deep level stays put while those edges move, so its depth changes by that edge's shift.", "At a charge of +2, it has 5 Se at 2.64 to 2.87 Å, where Mg had 5 Se at 2.65 to 3.00 Å. At a charge of +1, with one unpaired electron and 69% of the atoms' spin on one Sn and two Se, it has 5 Se at 2.74 to 3.06 Å, where Mg had 5 Se at 2.65 to 3.00 Å. At a charge of 0, it has 5 Se at 2.84 to 3.20 Å, where Mg had 5 Se at 2.65 to 3.00 Å, and lies 0.3 Å off the site.", "These energies put the crystal 100 meV per atom above its competing phases of other formulas, so it is taken as level with them, which narrows the chemical potentials' range or fixes them.", "At a charge of +1 the defect can capture an electron from the conduction-band bottom, which frees 1.63 eV. The atoms then move, by 4.1 amu^½ Å in mass-weighted distance, and give 0.51 eV to phonons, so the emission peaks at 1.12 eV. Of that relaxation, 0.14 eV is the correction for the cell's size, mostly for the ions' polarisation beyond it. The motion and its forces are only those within the cell. By the forces that set off that motion, the phonons' mean energy is 22 meV, and so the Huang–Rhys factor is 23. That makes the band 0.25 eV wide at half its height in the cold, and 0.39 eV at 300 K. The two states' parabolas cross 0.62 eV up, which is the classical barrier to capture without light. Any error in HSE06's gap passes into these energies. Stiff modes rule the phonons' mean energy, so the Huang–Rhys factor is a lower bound. In our tests in GaN, this method's emission peaks were 0.15 to 0.9 eV too low.", "No run was made at a negative charge, since the search stops where PBEsol shows no level of the defect's own for more electrons, so such a state isn't ruled out.", "With the Fermi level less than 0.74 eV above the valence-band top its energy is below zero, so it would form until it had pushed the Fermi level back. No growth is in equilibrium with so unstable a crystal. Its own atoms' chemical potentials are on average 0.10 eV higher than those that are used, and one element's may be many times that, which would shift the formation energies, but not the levels.", "Only the nearest neighbours are listed, so longer bonds may be left out. HSE06 often makes so wide a gap too narrow, by a few tenths of an eV or, in the widest, by over 2 eV, so levels may lie further from one edge or both than is given, and one just inside the true gap may be missed. The edges' error also passes into the formation energies of charged states, and of those with a shallow or localised carrier."], "on_the_method": {"known_error": "This sort of defect wasn't checked systematically, but donors' levels deeper than 0.1 eV were 0.4 eV from measured ones on average, and anion vacancies' 0.6 eV; formation energies were 0.5 eV off for Schottky and Frenkel pairs, nearly all in halides, and a like calculation of neutral oxygen vacancies was 0.8 eV off."}}, "run_times": {"this_property": ["Our DFT code, r²SCAN single point (22 atoms, 18 k-points): 14 s on 4 vCPUs (AMD EPYC).", "Our DFT code, r²SCAN single point (22 atoms, 64 k-points): 22 s on 16 vCPUs (Intel Xeon).", "Our DFT code, r²SCAN single point with band energies, 4 runs (22 atoms): from 17 s (32 k-points, bands at 4 k-points) to 44 s (18 k-points, bands at 61 k-points) on 16 vCPUs (Intel Xeon), summing to 1.9 min.", "Our DFT code, HSE06 single point with band energies (22 atoms, 18 k-points, bands at 1 k-point): 2.5 min on 32 vCPUs (Intel Xeon).", "Our DFT code, r²SCAN DFPT Γ-point phonons, permittivity and Born charges with their ground state (22 atoms, 30 k-points, further k-points of its own for the field's response): 5.4 min on 16 vCPUs (Intel Xeon).", "pydefect, finite-size charge corrections, 11 runs: 2 to 3 s each on 4 vCPUs (Intel Xeon), summing to 24 s.", "Its runs, timed or not, include those on the perfect crystal, and any on an element, but not those behind its hull of competing phases."]}}